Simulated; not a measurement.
{"formula": "La4Cu4O4SeS3", "space_group": "P4mm", "property": "spin–orbit splittings at the band edges", "method": {"name": "r²SCAN with spin–orbit coupling", "program": "dft", "known_error": "In our tests on 11 semiconductors with no atom heavier than tellurium, r²SCAN's split-off energies were typically 5% under the measured ones (in Carrier and Wei, arXiv:cond-mat/0403409), while its gaps are usually too narrow, and its spin splittings have had only one test against measurement (Sakano et al., arXiv:1205.3005)."}, "notes": ["The bands, and so the gap, were made self-consistent with spin–orbit coupling, with no atom moved.", "The remaining notes are on the crystal's structure and ground state.", "r²SCAN binds monovalent Cu in oxides too weakly against divalent Cu and the metal, by about 0.1 eV for each Cu atom in our test against measurement. So it makes Cu₂O unstable against CuO and Cu, though the real one is stable.", "r²SCAN puts Cu's and Ag's filled d levels too high, so such a compound's gap is typically 0.6 to 1.1 eV too narrow, and can close."], "structure": {"cell": {"a": 5.662, "c": 8.597}, "sites": [["La", "1a", 0, 0, -0.0023], ["La", "1b", 0.5, 0.5, 0], ["La", "2c", 0.5, 0, 0.2916], ["Cu", "4d", 0.263, 0.263, 0.6541], ["O", "4d", 0.2499, 0.2499, 0.1451], ["Se", "1a", 0, 0, 0.4892], ["S", "1b", 0.5, 0.5, 0.4838], ["S", "2c", 0.5, 0, 0.8068]], "relaxed_in": "r²SCAN", "starting_structure": "a calculated one from the Materials Project"}, "values": {"r²SCAN_gap_without_the_coupling_eV": 1.91, "r²SCAN_gap_with_the_coupling_eV": 1.9, "valence_top_at": "Γ", "conduction_bottom_at": "Γ", "valence_spin_splitting_meV": 0, "valence_spin_splitting_coefficient_α_eV_Å": "under 0.05", "conduction_spin_splitting_meV": 0, "conduction_spin_splitting_coefficient_α_eV_Å": "under 0.05"}, "ground_state": {"method": "r²SCAN", "program": "dft", "energy_above_hull_meV_per_atom": 1, "magnetic_order": "none"}, "notes_on_the_results": {"notes": ["Without the coupling, neither edge is a threefold level that lies clear of the other bands, so no split-off energy is given.", "Spins at the valence edge: the band's two branches lie within 1 meV of each other. Near Γ they have no splitting that is linear in k, or one with a coefficient under 0.05 eV Å. The fit gives about 0.009, which is too small to be resolved here.", "Spins at the conduction edge: the band's two branches lie within 1 meV of each other. Near Γ they have no splitting that is linear in k, or one with a coefficient under 0.05 eV Å. The fit gives about 0.007, which is too small to be resolved here."]}, "run_times": {"this_property": ["r²SCAN+SOC single point with band energies (16 atoms, 36 k-points, with a search for the band edges over many further k-points): 93 s on 16 vCPUs (AMD EPYC)."]}}